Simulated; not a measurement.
{"formula": "CaIrO3", "space_group": "P6_322", "property": "magnetic ground state among collinear orders", "method": {"name": "r²SCAN", "program": "dft", "known_error": "On oxides and halides that come out as metals without a U in our tests, it told rightly whether a magnet has a net moment or is an antiferromagnet in 25 of 44, and gave moments to 32 of 38 that have no magnetic order. Its competing phases and elements may have used one too. Put on one zero, their energies agreed within 0.13 meV per atom in nine of ten, but about one magnetic run in fifty ended in another state."}, "notes": ["The moments are spins alone, and a site's is that within a sphere whose radius is about 0.4 of its atom's shortest bond.", "The values with spin–orbit coupling rest on a further run, with no atom moved and the spins started along c. All the others leave it out.", "Without a U, r²SCAN can turn an insulating oxide or halide with moments into a metal.", "r²SCAN can give a metal moments that are too large, or that the real one lacks, and can choose the wrong order."], "caution": "Some of these results are doubtful; see the notes after them.", "values": {"magnetic_order": "ferromagnetic", "kind_of_order_is_decided_in_this_method": false, "net_moment_μB_per_formula_unit": 0.49, "magnetisation_T": 0.085, "site_moments_μB": {"Ir": 0.22, "O": 0.06}, "spin_polarisation_at_fermi_level_percent": -63, "with_spin_orbit": {"sizes_of_spin_moments_μB": {"Ir": 0.0}, "net_spin_moment_μB_per_formula_unit": 0.0}, "without_it_on_the_same_k_points": {"sizes_of_spin_moments_μB": {"Ir": 0.22}, "net_spin_moment_μB_per_formula_unit": 0.5}, "list_of_orders": [{"order": "parallel spins (0.1 μB on Ir)", "energy_meV_per_magnetic_atom": 0}, {"order": "no moments", "energy_meV_per_magnetic_atom": 1.9}]}, "measured": ["Measured on CaIrO3 (Cmcm): saturation moment per atom 0.008 μB (polycrystal, 5 K, SQUID magnetometry)."], "structure": {"cell": {"a": 5.49, "c": 5.179}, "sites": [["Ca", "2c", "1/3", "2/3", 0.25], ["Ir", "2b", 0, 0, 0.25], ["O", "6g", 0.7167, 0, 0]], "relaxed_in": "r²SCAN", "starting_structure": "a calculated one from the Alexandria database"}, "ground_state": {"method": "r²SCAN", "program": "dft", "energy_above_hull_meV_per_atom": 84}, "notes_on_the_results": {"notes": ["By their coarse meshes of k-points, the list's energies can be several meV off.", "The polarisation is averaged over about 0.1 eV, and is negative since it favours the minority spin.", "The crystal lies 84 meV per atom above another structure of this formula, a measured one (COD 9010357) in space group Cmcm.", "The magnetic order is undecided, since the lowest states are too close to rank with confidence. One of them has no moments, and the values are for another.", "No state is clearly lower than this one, of those found from seven collinear starts. The list's distances and energies, per Ir, are from rougher runs with fewer k-points, on the structure relaxed from parallel spins. With the two compared states relaxed and with the full k-points, the best other state lies 4.0 meV per Ir higher. One rougher run, whose opposed spins are slight within the atomic spheres, ended 0.1 meV per Ir below parallel spins, and isn't counted among the other states.", "The Ir ions lie on a symmetry axis and, by a rough count from the net moment, may have their d level partly filled, and no run started from a Jahn–Teller distortion that alternates from ion to ion. So r²SCAN could have missed a gap that needs such a distortion, or an order of the orbitals or charges.", "Its states at the Fermi level have no value with spin–orbit coupling, since the ground state and the further runs with it and without it don't all have the same net moment, which may or may not be the coupling's doing.", "The moments vanish in a run with spin–orbit coupling, so the magnetic order that is given may exist only without it."]}}